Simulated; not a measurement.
{"formula": "CeU3Pu2N6", "space_group": "C2/m", "property": "relaxed structure and formation energy", "method": {"name": "r²SCAN", "program": "dft", "known_error": "On compounds of Pa to Cm in our tests, with or without rVV10, it missed over 50 measured formation enthalpies by 0.07 to 0.08 eV per atom and 147 volumes by 2.2% on average."}, "notes": ["A learned potential took the relaxation's first steps, and DFT finished it. No distortion of lower symmetry was looked for, except any that an order of spins or orbitals brings, so the crystal may be unstable against one.", "The values with spin–orbit coupling rest on a further run, with no atom moved and the spins started along c. All the others leave it out. With Pa to Cm we haven't tested the coupling's effect on the formation energy against measurement, and it can differ much between functionals and between programs.", "The hull is built from a list of measured and predicted phases of these elements, in the same method. Most of those were relaxed by a learned potential and then loosely by DFT, which in a few left the potential's cell as it was.", "In our tests the cohesive energies of Th to Cm missed by up to 1 eV per atom.", "The density takes Pu's mass number as 244.", "The states at the Fermi level are averaged over about 0.1 eV.", "A label such as U1 counts that element's sites, in the structure's order.", "Our list of phases has no other structure of this formula, so none was compared.", "r²SCAN leaves the 4f electron of trivalent Ce at the Fermi level, which can make an insulator a metal. A partly filled 4f shell has several states in r²SCAN, and a calculation can end in one that is up to 0.1 eV per atom above the lowest.", "A partly filled 5f shell has several states in r²SCAN, and a calculation can end in one that is up to 0.1 eV per atom above the lowest, with another gap and another ranking of the magnetic orders. In our tests, r²SCAN's volumes for metals with moments on uranium, plutonium or americium ran from 6% too small to 15% too large. In our tests against measurement, r²SCAN bound U₂N₃ too strongly, by 0.12 to 0.15 eV per atom, though it had UN's formation energy right.", "The moments on uranium and plutonium are the spins alone, without the orbital moment, which opposes the spin and is usually as large or larger. The real moments on uranium and plutonium, and their order, may be quite different, and in many such metals they vanish. With five 5f electrons plutonium's real moment is about 1 μB at most, and with six it is zero, so a larger spin here doesn't mean a larger real moment.", "Uranium and plutonium have no stable isotopes, so this crystal is radioactive.", "r²SCAN can give a metal moments that are too large, or that the real one lacks, and can choose the wrong order.", "The moment on Ce is the spin alone, without the orbital moment, which opposes the spin and is usually larger."], "caution": "Some of these results are doubtful; see the notes after them.", "structure": {"cell": {"a": 6.044, "b": 10.423, "c": 6.12, "beta": 109.14}, "sites": [["Ce", "2a", 0, 0, 0], ["U", "2d", 0, 0.5, 0.5], ["U", "4h", 0, 0.1663, 0.5], ["Pu", "4g", 0, 0.3316, 0], ["N", "4i", 0.2493, 0, 0.7275], ["N", "8j", 0.239, 0.3321, 0.7274]], "relaxed_in": "r²SCAN", "before_relaxation": {"source": "a calculated one from the Alexandria database", "space_group": "C2/m", "cell": {"a": 6.02, "b": 10.427, "c": 6.012, "beta": 109.5}, "sites": [["Ce", "2a", 0, 0, 0], ["U", "2d", 0, 0.5, 0.5], ["U", "4h", 0, 0.1662, 0.5], ["Pu", "4g", 0, 0.3333, 0], ["N", "4i", 0.2495, 0, 0.729], ["N", "8j", 0.2391, 0.3305, 0.7266]]}}, "values": {"formation_energy_eV_per_atom": -1.578, "energy_above_hull_meV_per_atom": 11, "cohesive_energy_eV_per_atom": 6.21, "band_gap_eV": 0.0, "states_at_fermi_level_per_eV_per_atom": 0.61, "unenhanced_sommerfeld_coefficient_mJ_per_K2_per_mol_of_atoms": 1.44, "density_g_per_cm3": 13.0, "volume_Å3_per_atom": 15.18, "magnetic_order": "ferrimagnetic", "kind_of_order_is_decided_in_this_method": true, "net_moment_μB_per_formula_unit": 4.3, "formation_energy_with_spin_orbit_eV_per_atom": -1.612, "band_gap_with_spin_orbit_eV": 0.0, "states_at_fermi_level_with_spin_orbit_per_eV_per_atom": 0.81, "dimensions_of_bonding": 3, "is_polar": false, "nearest_neighbours_Å": {"U–N": 2.37, "Pu–N": 2.54, "Ce–N": 2.57}, "neighbours": {"Ce": "6 N (4 at 2.57 and 2 at 2.59 Å), 6 Pu (2 at 3.46 and 4 at 3.49 Å) and 6 U (4 at 3.52 and 2 at 3.53 Å) [CeN₆ octahedron, angles 86 to 94°]", "U1": "6 N (2 at 2.37 and 4 at 2.40 Å), 6 U at 3.48 Å, 2 Ce at 3.53 Å and 4 Pu at 3.53 Å [UN₆ octahedron, angles 86 to 94°]", "U2": "6 N (2 at 2.39 and 4 at 2.42 Å), 6 U (1 at 3.47, 3 at 3.48 and 2 at 3.49 Å), 4 Pu (2 at 3.51 and 2 at 3.53 Å) and 2 Ce at 3.52 Å [UN₆ octahedron, angles 86 to 94°]", "Pu": "6 N (4 at 2.54 and 2 at 2.55 Å), 3 Ce (1 at 3.46 and 2 at 3.49 Å), 3 Pu (2 at 3.47 and 1 at 3.51 Å) and 6 U (2 at 3.51 and 4 at 3.53 Å) [PuN₆ octahedron, angles 85 to 96°]", "N1": "3 U (1 at 2.37 and 2 at 2.42 Å), 2 Pu at 2.55 Å and 1 Ce at 2.59 Å", "N2": "3 U (1 at 2.39, 1 at 2.40 and 1 at 2.42 Å), 2 Pu at 2.54 Å and 1 Ce at 2.57 Å"}, "lowest_mixture_of_other_formulas": [{"formula": "UPuN2", "space_group": "R-3m", "share_of_atoms": 0.667, "formation_energy_eV_per_atom": -1.571, "structure_is_from": "the Materials Project"}, {"formula": "Ce5UN6", "space_group": "C2/m", "share_of_atoms": 0.2, "formation_energy_eV_per_atom": -1.694, "structure_is_from": "Alexandria"}, {"formula": "UN", "space_group": "R-3m", "share_of_atoms": 0.133, "formation_energy_eV_per_atom": -1.516, "structure_is_from": "the Materials Project"}], "energy_above_that_mixture_meV_per_atom": 11}, "notes_on_the_results": {"notes": ["Through its 6 N, Ce shares edges with 6 U and 6 Pu, and corners with 6 U. Through its 6 N, each U shares edges with 2 Ce, 6 U and 4 Pu, and corners with 2 Ce and 4 Pu. Through its 6 N, Pu shares edges with 3 Ce, 6 U and 3 Pu, and corners with 6 U.", "The formation energy is relative to fcc Ce, α-U, distorted δ-Pu (not its usual form, antiferromagnetic in r²SCAN, unlike the real metal) and N₂ molecules.", "In its magnetic order, a distortion shifts atoms by up to 0.02 Å, which is averaged out in the structure that is given.", "DFT can miss strong correlation in the 5f bands of uranium and plutonium, so the real states at the Fermi level may be quite different.", "Spin–orbit coupling's change in the states at the Fermi level is so large that it may come from a sharp peak in the density of states, and is then unreliable."]}, "run_times": {"relaxation_and_ground_state": ["The learned potential PET-OMat, first guess at the structure, which DFT may not use (12 atoms): 9 s on 4 vCPUs (AMD EPYC).", "r²SCAN single point (12 atoms, 4×4×4 k-mesh, spin-polarised): 2.3 min on 4 vCPUs (Intel Xeon).", "r²SCAN single point, 18 runs (spin-polarised): from 46 s (12 atoms, 256 k-points, light settings) to 19 min (24 atoms, 147 k-points, light settings) on 16 vCPUs, summing to 1.8 h.", "r²SCAN single point, 4 runs (24 atoms, spin-polarised): from 4.8 min (144 k-points, light settings) to 16 min (128 k-points, light settings) on 32 vCPUs (Intel Xeon), summing to 35 min.", "r²SCAN relaxation, 4 runs (spin-polarised): from 5.2 min (12 atoms, 8×8×8 k-mesh, 7 steps) to 38 min (24 atoms, 256 k-points, 4 steps) on 16 vCPUs, summing to 75 min.", "r²SCAN relaxation, 2 runs (24 atoms, 108 k-points, spin-polarised): 59 min (10 steps) and 83 min (14 steps) on 32 vCPUs (Intel Xeon).", "r²SCAN single point, with its SCF unconverged (24 atoms, 128 k-points, spin-polarised, light settings): 10 min on 16 vCPUs (Intel Xeon).", "r²SCAN relaxation, with its SCF unconverged, 2 runs (24 atoms, 108 k-points, spin-polarised): 6.3 to 9.2 min each on 16 vCPUs (Intel Xeon).", "r²SCAN single point with band energies, with its SCF unconverged (24 atoms, 256 k-points, bands at 216 k-points, spin-polarised): 15 min on 16 vCPUs (Intel Xeon).", "r²SCAN single point with band energies (24 atoms, 256 k-points, bands at 216 k-points, spin-polarised): 16 min on 16 vCPUs (Intel Xeon).", "r²SCAN single point with density of states (24 atoms, 60 k-points, 480-point k-mesh for the density of states, spin-polarised): 4.6 min on 16 vCPUs (Intel Xeon).", "r²SCAN+SOC single point with density of states (24 atoms, 60 k-points, 480-point k-mesh for the density of states): 42 min on 16 vCPUs (Intel Xeon).", "Together these used 170 vCPU-hours."]}}